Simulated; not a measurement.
{"formula": "Fe4Al3", "space_group": "I4/mmm", "property": "phonon-limited electrical resistivity", "method": {"name": "Harmonic phonons and their coupling to each spin's electrons by linear response in PBEsol, without spin–orbit coupling, and then the Boltzmann equation with the spins held in the ground state's order, whose result our own script scales to the converged plasma energies", "program": "dft", "known_error": "It leaves out magnons and disorder of the spins, and in our tests it gave 0.24 to 0.79 times the measured resistivities of seven magnets that are ordered at 300 K, and Fe's current a polarisation of 21%, against 77% measured in a film (arXiv:2412.20531)."}, "notes": ["The mesh of phonons stands for a supercell 12 Å wide.", "The resistivity that is given without an axis is the inverse of the conductivity's mean over directions, any mean free path is a mean too, and each plasma energy a root mean square.", "Magnons and disorder of the spins are left out. They add to the resistivity and mix the two spins' currents, the more so the nearer the ordering temperature is, which isn't calculated here.", "A magnet's phonons are interpolated plainly, with no correction from the mesh for the Fermi surface, which can put λ a fifth or more off.", "These numbers are for spins that are held in order, which can itself make directions differ. If the real crystal orders only below 300 K, or not at all, then at 300 K its current isn't polarised, and any disordered moments may scatter more than the phonons do.", "It's in PBEsol since we don't run r²SCAN's linear response on magnets.", "The remaining notes are on the crystal's structure and ground state.", "r²SCAN puts the magnetic metals Cr, Fe and Co too low in energy beside many of their compounds, so one that has been made can seem unstable, most of all where that element is among its competing phases.", "r²SCAN can give a metal moments that are too large, or that the real one lacks, and can choose the wrong order."], "caution": "Some of these results are doubtful; see the notes after them.", "values": {"resistivity_300K_microohm_cm": 53, "resistivity_by_axis_300K_microohm_cm": {"a": 40, "c": 170}, "current_weighted_mean_free_path_300K_nm": 4.9, "size_of_the_currents_spin_polarisation_percent": 0, "carriers_by_spin": {"each": {"plasma_energy_eV": 1.9, "states_at_fermi_level_per_eV_per_atom": 0.27, "electron_phonon_coupling_lambda": 0.39, "transport_electron_phonon_coupling": 0.31}}}, "structure": {"cell": {"a": 3.05, "c": 19.151}, "sites": [["Fe", "4e", 0, 0, 0.1385], ["Fe", "4e", 0, 0, 0.4268], ["Al", "2a", 0, 0, 0], ["Al", "4e", 0, 0, 0.2931]], "relaxed_in": "r²SCAN", "starting_structure": "a calculated one from the Alexandria database"}, "ground_state": {"method": "r²SCAN", "program": "dft", "energy_above_hull_meV_per_atom": 38, "magnetic_order": "antiferromagnetic"}, "notes_on_the_results": {"notes": ["The values aren't for the structure given, but for the one to which it relaxes again in PBEsol, where its volume is 4.7% smaller and its cell's proportions change by 5%. The moments within its atoms' spheres are 23% below the ground state's.", "The two spins conduct alike along every direction, so the current isn't polarised.", "Any mean free path isn't scaled to the converged plasma energies, and its convergence wasn't checked. With an eighth of the points on the mesh for the Fermi surface, the resistivity differs by up to 9%. For a spin that carries much of the current, the density of states on the mesh for the Fermi surface is 9% below the converged one, so λ is probably about as much too low. The phonons' own mesh wasn't refined. At q = (0, 0, 0.5), q = (0.5, 0, 0.5) and q = (0.5, 0.5, 0.5) in the reciprocal axes of the cell that is given, where a distortion would double the magnetic cell, the phonons are merely interpolated, so an instability there could be missed."]}, "run_times": {"this_property": ["PBEsol single point, 2 runs (14 atoms, spin-polarised): 8 s (64 k-points) and 19 s (576 k-points) on 4 vCPUs (AMD EPYC).", "PBEsol relaxation (14 atoms, 200 k-points, spin-polarised, 7 steps): 10 s on 16 vCPUs (AMD EPYC).", "PBEsol DFPT electron–phonon coupling with its ground state and Boltzmann resistivity (14 atoms, 432 k-points, 16-point q-mesh, 8,192-point fine k- and q-mesh, spin-polarised): 63 min on 60 vCPUs (Intel Xeon).", "Together these used 63 vCPU-hours."]}}